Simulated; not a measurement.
{"formula": "Ca2CoSi", "space_group": "Fmm2", "property": "electric field gradients and quadrupole couplings", "method": {"name": "r²SCAN+rVV10", "program": "dft", "known_error": "In our tests on 74 crystals, none a known magnet or with a U, 83 quadrupole couplings lay typically 10% from the measured ones, but small ones can be far off, and in four salts with nearly degenerate d orbitals Fe's Mössbauer splittings were mostly 1.6 to 3 times too large."}, "notes": ["The gradients are for atoms at rest. Vzz is the tensor's principal value of largest size. A coupling is the size of eQVzz/h, for the isotope's tabulated quadrupole moment Q (Stone, IAEA, INDC(NDS)-0833, 2021).", "The remaining notes are on the crystal's structure and ground state.", "r²SCAN puts the magnetic metals Cr, Fe and Co too low in energy beside many of their compounds, so one that has been made can seem unstable, most of all where that element is among its competing phases."], "caution": "Some of these results are doubtful; see the notes after them.", "values": {"sites": {"Ca": {"Vzz_1e21_V_per_m2": -0.45, "asymmetry": 0.38, "isotope": "43Ca", "quadrupole_coupling_size_MHz": 0.445, "highest_NQR_line_MHz": 0.094}, "Co": {"Vzz_1e21_V_per_m2": 2.76, "asymmetry": 0.53, "Vzz_axis": "along b", "isotope": "59Co", "quadrupole_coupling_size_MHz": 28.1, "highest_NQR_line_MHz": 5.84}, "Si": {"Vzz_1e21_V_per_m2": 4.4, "asymmetry": 0.02}}}, "structure": {"cell": {"a": 3.983, "b": 15.227, "c": 6.796}, "sites": [["Ca", "8c", 0, 0.1292, 0], ["Co", "4a", 0, 0, 0.3336], ["Si", "4a", 0, 0, 0.6676]], "relaxed_in": "r²SCAN+rVV10", "starting_structure": "a calculated one from the Alexandria database"}, "ground_state": {"method": "r²SCAN+rVV10", "program": "dft", "energy_above_hull_meV_per_atom": 161, "magnetic_order": "antiferromagnetic"}, "notes_on_the_results": {"notes": ["At Co, a coarser mesh of k-points changes the gradient by 13%.", "By Löwdin's projections, Co's d orbitals hold 8.01 electrons, and dxy + dx²−y² − (dxz + dyz)/2 − dz² is −0.14, with z along the axis of Vzz. These counts move charge from anions to cations, so they compare only between sites with like neighbours, and to about 0.03 electron. A positive imbalance makes Vzz more positive, but uneven p orbitals, which aren't counted, often outweigh it.", "At Ca and Si, a coarser mesh of k-points may change the gradient by up to a quarter, or by 0.04 × 10²¹ V/m² where it is small.", "The gradients are those of the magnetic state, whose order, uneven filling of the orbitals or slight distortion can give a site a gradient or an asymmetry that the structure's symmetry forbids. Where it makes a site's atoms differ, the largest is given. Vzz runs from −0.45 to +0.05 at Ca. An NQR line leaves out the hyperfine field of that order, which would split it.", "The remaining notes are on the crystal's structure and ground state.", "Only some starts reach its moments, and DFT often gives such a metal moments that the real one lacks, so this one's may not be real.", "In its magnetic order, a distortion shifts atoms by up to 0.02 Å, which is averaged out in the structure that is given."]}, "run_times": {"this_property": ["r²SCAN+rVV10 single point with electric field gradients, 2 runs (16 atoms, spin-polarised): 9.2 min (512 k-points) and 11 min (240 k-points) on 16 vCPUs (Intel Xeon).", "r²SCAN+rVV10 single point (16 atoms, 640 k-points, spin-polarised): 7.5 min on 16 vCPUs (Intel Xeon).", "Together these used 7.3 vCPU-hours."]}}